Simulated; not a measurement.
{"formula": "NiPdB", "space_group": "Fdd2", "property": "electric field gradients and quadrupole couplings", "method": {"name": "r²SCAN", "program": "our DFT code", "known_error": "In our tests on 74 crystals, 83 quadrupole couplings of various elements lay typically 10% from the measured ones, and within 25% four times in five, though small ones can be far off."}, "notes": ["The gradients are for atoms at rest. Vzz is the tensor's principal value of largest size. A coupling is the size of eQVzz/h, for the isotope's tabulated quadrupole moment Q (Stone, IAEA, INDC(NDS)-0833, 2021).", "The gradient at Pd is what is left of large parts that cancel. In our repeats of gradients over 0.3 × 10²¹ V/m² that passed our other checks, our DFT code's and VASP's sizes differed by over a quarter at 3 of 36 sites of Pd and 12 of 55 of Pt.", "The gradient at Ni is less sure than the known error says. In our repeats of gradients over 0.3 × 10²¹ V/m² that passed our other checks, our DFT code's and VASP's sizes differed by over a quarter at 17 of 48 sites of Ni and 12 of 44 of Ir, against 4% of all others."], "caution": "Some of these results are doubtful; see the notes after them.", "values": {"sites": {"Ni": {"Vzz_1e21_V_per_m2": 1.64, "asymmetry": 0.65, "isotope": "61Ni", "quadrupole_coupling_size_MHz": 6.42, "highest_NQR_line_MHz": 3.43}, "Pd": {"Vzz_1e21_V_per_m2": -3.59, "asymmetry": 0.67, "isotope": "105Pd", "quadrupole_coupling_size_MHz": 57.3, "highest_NQR_line_MHz": 16.0}, "B": {"Vzz_1e21_V_per_m2": 0.21, "asymmetry": 0.35, "Vzz_axis": "at 59° to its shortest bond (to Ni)", "isotope": "11B", "quadrupole_coupling_size_MHz": 0.203, "highest_NQR_line_MHz": 0.104}}}, "structure": {"cell": {"a": 8.468, "b": 9.696, "c": 6.308}, "sites": [["Ni", "16b", 0.0197, 0.1258, 0], ["Pd", "16b", 0.0797, 0.1253, 0.5769], ["B", "16b", 0.0596, 0.2307, 0.2739]], "relaxed_in": "r²SCAN", "starting_structure": "a calculated one from the Alexandria database"}, "ground_state": {"method": "r²SCAN", "program": "our DFT code", "energy_above_hull_meV_per_atom": 67, "magnetic_order": "none"}, "notes_on_the_results": {"notes": ["By Löwdin's projections, B's p orbital along the axis of Vzz holds 0.88 electrons, and the two across it 0.89 each on average. These counts move charge from anions to cations, so they compare only between sites with like neighbours, and to about 0.03 electron. In our tests an imbalance of under 0.2 electron followed the gradient poorly.", "At Ni and Pd, a coarser mesh of k-points may change the gradient by up to a quarter, or by 0.04 × 10²¹ V/m² where it is small."]}, "run_times": {"this_property": ["Our DFT code, r²SCAN single point with electric field gradients, 2 runs (12 atoms): 15 s (1,536 k-points) and 16 s (720 k-points) on 16 vCPUs (AMD EPYC).", "Our DFT code, r²SCAN single point (12 atoms, 720 k-points): 19 s on 16 vCPUs (AMD EPYC).", "Together these used 13 vCPU-minutes."]}}